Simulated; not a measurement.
{"formula": "CsCuS4", "space_group": "P2_12_12_1", "property": "orbital make-up of the electronic states", "method": {"name": "r²SCAN+rVV10, with Löwdin's projections of the states", "program": "our DFT code", "known_error": "In our tests on 61 crystals, our DFT code and VASP agreed within 0.05 eV on a centre and 1 point on a share nine times in ten, but another choice of orbitals often changes a share by 10 to 60% of itself, and typically moves a centre by 0.1 eV, or by 0.3 for an early metal's d and 0.7 for a metal's p."}, "notes": ["Our DFT code projects the states on free atoms' orbitals, made orthogonal by Löwdin's method, and our own script averages over energy, so counts and shares are approximate.", "A shell's centre is the mean energy of the middle 80% of its filled states, over all its element's atoms, and its marks are the means around their 10% and 90% points. Its count includes its share of the bonds, so a formally empty shell has one too.", "Energies are from the valence-band top, and states are counted down to −12 eV, or −17 for Cs 5p and S 3p. A shell may have gaps between its marks, so its centre is a mean and needn't be a level. Weight in a distant band can pull a mark far out, and the centre too.", "The shares of the highest filled and the lowest empty state are means over any states that are degenerate with them. Those within 0.3 eV can differ, since a flatter band nearby can outweigh that state.", "The rest of the states lies in shells that aren't named, such as most elements' outer s, or in no orbital, as between the atoms. Most metals' empty p shells aren't projected on, so their neighbours' counts and shares take in part of that weight.", "The empty d shell of Cs isn't projected on, so the other atoms' shares take in part of that weight.", "These states are calculated without spin–orbit coupling, which would split Cs 5p.", "The remaining notes are on the crystal's structure and ground state.", "r²SCAN+rVV10 puts Cu's and Ag's filled d levels too high, so such a compound's gap is typically 0.6 to 1.1 eV too narrow, and can close."], "structure": {"cell": {"a": 5.208, "b": 8.713, "c": 13.472}, "sites": [["Cs", "4a", 0.1633, 0.0713, 0.3353], ["Cu", "4a", 0.0338, 0.1423, 0.0623], ["S", "4a", 0.0682, 0.568, 0.9239], ["S", "4a", 0.1212, 0.706, 0.5926], ["S", "4a", 0.1506, 0.3597, 0.8486], ["S", "4a", 0.1818, 0.9007, 0.0963]], "relaxed_in": "r²SCAN+rVV10", "starting_structure": "a measured one from the Crystallography Open Database"}, "values": {"filled_shells": {"Cs 5p": {"electrons_per_atom": 6.0, "centre_eV": -8.27, "lower_mark_eV": -8.4, "upper_mark_eV": -7.7}, "Cu 3d": {"electrons_per_atom": 9.7, "centre_eV": -1.86, "lower_mark_eV": -3.6, "upper_mark_eV": -0.6}, "S 3p": {"electrons_per_atom": 4.4, "centre_eV": -3.74, "lower_mark_eV": -8.2, "upper_mark_eV": -0.6}}, "shares_within_0.3_eV_of_the_valence_band_top_percent": {"S 3p": 66, "Cu 3d": 28, "the rest": 6}, "shares_within_0.3_eV_of_the_conduction_band_bottom_percent": {"S 3p": 73, "Cu 3d": 3, "the rest": 24}, "shares_of_the_highest_filled_state_percent": {"S 3p": 66, "Cu 3d": 29, "the rest": 5}, "shares_of_the_lowest_empty_state_percent": {"S 3p": 72, "Cu 3d": 5, "the rest": 23}}, "ground_state": {"method": "r²SCAN+rVV10", "program": "our DFT code", "energy_above_hull_meV_per_atom": 5, "magnetic_order": "none"}, "notes_on_the_results": {"notes": ["The highest energy at which Cs 5p holds most of the states is −8.09 eV, and the next band begins 0.95 eV above that."]}, "run_times": {"this_property": ["Our DFT code, r²SCAN+rVV10 single point with density of states (24 atoms, 45 k-points, 385-point k-mesh for the density of states): 88 s on 16 vCPUs (AMD EPYC)."]}}